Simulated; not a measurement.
{"material": "amorphous SiO₂/largely crystalline HfO₂ with an oxide layer of 50% In and 50% Nb", "family": "dipole layers between amorphous silica and largely crystalline hafnia", "design": {"dopant": "Nb", "codopant": "In", "share": 50}, "added_cations_1e14_per_cm2": {"In": 3.63, "Nb": 3.63}, "method": "Learned potentials made this structure. NEP89 quenched the two films, and PET-MAD relaxed them, and then, with every mass set to 25 u, melted the middle of the stack at 5000 K, held it at 3200 K for 4.5 ps, cooled it to 1400 K in 9 ps and then to 100 K, and relaxed it. r²SCAN at 500 eV (PAW, Γ point, dipole correction) then relaxed it for up to 12 steps, towards 0.12 eV/Å. Atoms tagged 0 stayed where the potentials put them, and those tagged 2 moved as one body. The undoped stacks' and crystalline oxides' values were calculated beforehand in the DFT code, with the same PAW files. A threshold shift is the vacuum step of a blank, which is the same stack with a layer of HfO₂, less this stack's.", "check_against_measurements": "This method missed its check: for six elements, differences between mean shifts were 0.32 V off, where 0.25 was allowed and predicting no change gives 0.44. That supports a large change's direction, and not its size. The other quantities are unchecked. No measured shift was compared for In. No measured shift was compared for Nb.", "limits": "There is no silicon channel, gate metal or fixed charge, and the layer was put at the interface by hand. The potentials have no explicit long-range electrostatics. PET-MAD's energies favour large dipoles more than r²SCAN's do, so it probably exaggerates differences between layers. The slab's free faces can set its gap. The melt's height is fixed by an assumed volume for each oxide, which the added thickness mostly repeats.", "note": "This is one small glass. Its step scatters from glass to glass by 0.6 to 1.2 V, depending on the layer, so only the mean of many is a prediction. A state's shares are as the DFT code divides it among the atoms, and another division would give other shares.", "zero_of_the_shifts": "The blank only adds HfO₂ to HfO₂, which should shift nothing, yet its vacuum step lies 0.26 ± 0.05 V from that of the stack with no layer, for an unknown cause. So the zero of these shifts is unsure by about that much, and those from the blank were mostly more negative than the measured ones. This layer's mean shift is negative from the blank and positive from the stack with no layer, so the calculation doesn't show which way it moves a threshold.", "threshold_shift_of_all_cells_V": {"mean": -0.036, "standard_error": 0.068, "cells": 126, "mean_from_the_stack_with_no_layer": 0.229}, "r2SCAN": {"vacuum_step_hafnia_less_silica_eV": -0.358, "slab_gap_eV": 3.018, "highest_filled_state_shares": {"O": 0.94, "Si": 0.0, "Hf": 0.05, "In": 0.01, "Nb": 0.01}, "lowest_empty_state_shares": {"O": 0.53, "Si": 0.06, "Hf": 0.02, "In": 0.33, "Nb": 0.06}, "threshold_shift_V": -1.025, "largest_force_left_eV_per_angstrom": 0.086, "dopants": {"In": {"effective_coordination_number": 4.39, "oxygen_bond_angstrom": 2.124, "share_of_its_oxygens_on_Si": 0.36, "share_of_its_oxygens_on_Hf": 0.43}, "Nb": {"effective_coordination_number": 4.64, "oxygen_bond_angstrom": 1.94, "share_of_its_oxygens_on_Si": 0.16, "share_of_its_oxygens_on_Hf": 0.63}}, "Si_O_Si_bridges": 44, "oxygens_on_one_Si": 8, "O_O_bonds": 0}, "structure_from_the_learned_potentials": {"cell_angstrom": [10.5, 10.5, 30.0], "elements": "O O O O O O O O Si O Si O O O Si O Si O O Si O Si O O Si Si Si O O O Si O O O Si O Si O O O Si O O O O O O O O Si Si Si Si O Si O O O O Si O O Si O Si O Si O O O Si Si Hf O O Hf Hf O O O O Hf O O O O O Hf O Hf O O O O Hf O O Hf O Hf O Hf O O O O O O Hf O O O O Hf Hf Hf O Hf O O Hf O O O Hf O Hf O O O Hf Hf O O Hf O Hf O O O Hf O Hf O O In O Nb O In Nb O O In O O O O O O O Nb In O O Nb O O", "tags": "001010101101101100101000000111100101010101101000101000101111001110101011212122221212212111121121211212122211222212112122112122122122112111121211111111111111111111111111", "positions_angstrom": [[5.346, 7.885, 5.791], [6.791, 5.822, 6.191], [6.335, 10.117, 10.412], [0.037, 2.566, 7.007], [7.702, 6.564, 11.905], [3.437, 4.273, 8.426], [0.531, 4.008, 12.399], [1.665, 0.792, 6.038], [4.186, 7.533, 11.578], [7.512, 1.824, 10.763], [1.586, 2.216, 6.801], [7.044, 5.017, 9.919], [0.85, 9.28, 11.154], [2.336, 8.826, 7.537], [7.643, 0.464, 9.844], [1.658, 3.305, 10.192], [7.77, 0.373, 6.639], [4.191, 5.452, 6.167], [5.556, 2.618, 12.35], [1.474, 7.513, 8.013], [6.535, 0.292, 12.838], [8.383, 5.905, 6.461], [7.542, 0.557, 8.235], [5.347, 9.317, 7.987], [9.937, 8.491, 6.251], [5.214, 8.133, 9.102], [2.143, 9.734, 6.176], [1.976, 6.337, 18.49], [5.426, 7.463, 17.229], [4.011, 8.323, 10.138], [10.212, 10.432, 11.444], [5.153, 6.782, 8.186], [8.458, 3.424, 8.326], [2.757, 2.532, 12.402], [2.932, 2.97, 9.24], [4.176, 0.43, 11.785], [5.375, 6.476, 6.589], [5.119, 8.576, 12.428], [8.534, 5.994, 8.086], [2.638, 7.4, 12.028], [9.028, 3.075, 6.828], [8.151, 2.016, 13.404], [9.526, 4.861, 10.507], [8.937, 9.77, 6.34], [0.125, 6.836, 11.753], [9.098, 7.178, 5.714], [3.725, 9.862, 5.735], [1.899, 6.135, 7.234], [9.135, 10.389, 10.206], [8.52, 4.809, 9.196], [5.511, 10.024, 11.828], [2.922, 4.879, 6.995], [5.168, 9.394, 6.358], [10.449, 7.977, 7.705], [7.71, 3.012, 17.082], [0.84, 8.941, 5.472], [6.551, 7.705, 9.93], [0.431, 1.388, 11.625], [9.4, 9.922, 12.76], [1.3, 2.773, 11.679], [6.382, 10.398, 5.925], [2.355, 1.893, 8.187], [1.335, 7.738, 11.096], [4.148, 2.443, 10.143], [7.003, 1.837, 12.314], [8.192, 1.866, 6.131], [4.153, 2.056, 11.717], [2.261, 3.598, 6.203], [1.582, 7.226, 9.595], [8.988, 4.465, 5.976], [10.052, 5.257, 12.038], [6.607, 6.315, 10.786], [3.929, 2.438, 24.103], [9.271, 0.527, 20.625], [2.64, 4.191, 24.473], [5.279, 1.292, 15.758], [1.264, 4.19, 23.003], [0.142, 9.44, 22.707], [7.921, 5.933, 22.513], [7.916, 9.435, 22.512], [6.418, 9.41, 19.033], [3.926, 9.438, 24.104], [9.413, 4.046, 20.75], [5.395, 5.939, 22.706], [5.08, 7.688, 24.524], [6.842, 4.105, 20.802], [2.668, 9.438, 22.521], [2.53, 9.861, 16.948], [3.833, 0.545, 20.713], [5.738, 4.194, 19.032], [3.617, 0.236, 15.579], [7.886, 7.687, 24.465], [6.747, 0.773, 20.812], [3.742, 5.952, 15.023], [1.263, 7.691, 23.005], [9.91, 5.689, 18.885], [2.635, 0.688, 24.475], [2.649, 9.382, 20.329], [1.481, 7.674, 20.93], [3.932, 5.938, 24.101], [2.022, 2.978, 18.597], [6.515, 4.189, 22.998], [4.628, 2.729, 19.826], [10.326, 7.691, 24.528], [5.082, 4.188, 24.526], [2.638, 7.691, 24.477], [4.542, 5.603, 19.778], [1.891, 4.267, 20.893], [9.174, 9.438, 24.096], [2.671, 5.942, 22.52], [0.144, 2.44, 22.707], [5.39, 9.44, 22.708], [2.165, 7.948, 16.34], [9.176, 2.439, 24.097], [5.267, 0.653, 19.352], [7.985, 9.425, 20.355], [5.078, 0.689, 24.528], [2.715, 2.45, 20.328], [7.884, 0.691, 24.461], [10.324, 0.689, 24.525], [10.259, 7.627, 18.478], [9.243, 9.598, 18.531], [7.887, 4.191, 24.474], [6.79, 7.699, 20.918], [6.507, 0.69, 22.996], [7.918, 2.447, 22.513], [5.608, 7.435, 19.228], [0.147, 5.941, 22.712], [10.329, 4.187, 24.527], [1.363, 0.712, 20.504], [1.261, 0.69, 23.003], [9.176, 5.937, 24.099], [9.102, 3.829, 16.783], [9.87, 2.181, 18.847], [6.51, 7.69, 22.995], [3.96, 7.892, 20.325], [2.691, 6.1, 20.404], [0.937, 5.254, 16.245], [6.49, 4.114, 17.067], [2.67, 2.436, 22.521], [8.407, 5.742, 20.434], [5.392, 2.44, 22.708], [8.394, 2.401, 20.462], [7.393, 2.595, 18.657], [1.099, 0.663, 17.377], [0.335, 3.987, 18.188], [5.054, 3.259, 15.002], [0.07, 0.436, 18.951], [1.246, 9.088, 18.782], [8.872, 7.816, 12.916], [8.222, 0.301, 14.611], [4.107, 4.947, 17.262], [6.906, 5.936, 15.22], [9.101, 5.574, 15.63], [5.109, 1.582, 17.598], [7.021, 5.915, 18.974], [9.659, 0.309, 15.513], [5.054, 6.171, 11.399], [9.473, 5.697, 13.539], [9.204, 7.706, 20.185], [8.072, 8.716, 14.496], [2.537, 6.124, 16.603], [7.002, 8.048, 16.122], [3.729, 9.874, 18.506], [6.55, 10.182, 15.629], [5.249, 4.971, 15.662], [9.063, 7.328, 16.799], [7.429, 1.914, 15.95]]}, "structure_after_r2SCAN": {"cell_angstrom": [10.5, 10.5, 30.0], "elements": "O O O O O O O O Si O Si O O O Si O Si O O Si O Si O O Si Si Si O O O Si O O O Si O Si O O O Si O O O O O O O O Si Si Si Si O Si O O O O Si O O Si O Si O Si O O O Si Si Hf O O Hf Hf O O O O Hf O O O O O Hf O Hf O O O O Hf O O Hf O Hf O Hf O O O O O O Hf O O O O Hf Hf Hf O Hf O O Hf O O O Hf O Hf O O O Hf Hf O O Hf O Hf O O O Hf O Hf O O In O Nb O In Nb O O In O O O O O O O Nb In O O Nb O O", "tags": "001010101101101100101000000111100101010101101000101000101111001110101011212122221212212111121121211212122211222212112122112122122122112111121211111111111111111111111111", "positions_angstrom": [[5.346, 7.885, 5.791], [6.791, 5.822, 6.191], [6.4, 10.116, 10.442], [0.037, 2.566, 7.007], [7.738, 6.611, 11.875], [3.437, 4.273, 8.426], [0.556, 4.002, 12.388], [1.665, 0.792, 6.038], [4.218, 7.566, 11.596], [7.553, 1.836, 10.748], [1.586, 2.216, 6.801], [7.054, 5.025, 9.927], [0.895, 9.283, 11.115], [2.336, 8.826, 7.537], [7.686, 0.473, 9.845], [1.666, 3.308, 10.189], [7.77, 0.373, 6.639], [4.191, 5.452, 6.167], [5.605, 2.652, 12.301], [1.474, 7.513, 8.013], [6.567, 0.337, 12.86], [8.383, 5.905, 6.461], [7.542, 0.557, 8.235], [5.347, 9.317, 7.987], [9.937, 8.491, 6.251], [5.214, 8.133, 9.102], [2.143, 9.734, 6.176], [2.054, 6.307, 18.409], [5.518, 7.408, 17.173], [4.035, 8.349, 10.151], [10.258, 10.434, 11.418], [5.153, 6.782, 8.186], [8.458, 3.424, 8.326], [2.803, 2.559, 12.388], [2.932, 2.97, 9.24], [4.228, 0.456, 11.79], [5.375, 6.476, 6.589], [5.148, 8.609, 12.441], [8.534, 5.994, 8.086], [2.67, 7.423, 12.032], [9.028, 3.075, 6.828], [8.223, 2.049, 13.362], [9.545, 4.862, 10.49], [8.937, 9.77, 6.34], [0.172, 6.828, 11.728], [9.098, 7.178, 5.714], [3.725, 9.862, 5.735], [1.899, 6.135, 7.234], [9.193, 10.422, 10.166], [8.52, 4.809, 9.196], [5.561, 10.052, 11.848], [2.922, 4.879, 6.995], [5.168, 9.394, 6.358], [10.449, 7.977, 7.705], [7.788, 2.978, 17.024], [0.84, 8.941, 5.472], [6.568, 7.714, 9.897], [0.488, 1.378, 11.622], [9.43, 9.917, 12.712], [1.336, 2.771, 11.682], [6.382, 10.398, 5.925], [2.355, 1.893, 8.187], [1.374, 7.742, 11.087], [4.155, 2.431, 10.12], [7.052, 1.87, 12.306], [8.192, 1.866, 6.131], [4.196, 2.079, 11.7], [2.261, 3.598, 6.203], [1.618, 7.22, 9.586], [8.988, 4.465, 5.976], [10.091, 5.254, 12.017], [6.632, 6.34, 10.78], [4.058, 2.384, 24.027], [9.403, 0.471, 20.556], [2.768, 4.138, 24.397], [5.356, 1.262, 15.686], [1.392, 4.136, 22.927], [0.27, 9.387, 22.631], [8.05, 5.88, 22.436], [8.044, 9.381, 22.436], [6.558, 9.354, 18.94], [4.054, 9.384, 24.028], [9.529, 3.986, 20.64], [5.523, 5.885, 22.629], [5.208, 7.634, 24.448], [6.965, 4.056, 20.73], [2.796, 9.385, 22.444], [2.643, 9.81, 16.876], [3.975, 0.484, 20.647], [5.85, 4.145, 18.992], [3.732, 0.16, 15.493], [8.014, 7.633, 24.389], [6.875, 0.715, 20.73], [3.84, 5.939, 14.945], [1.391, 7.637, 22.929], [10.015, 5.647, 18.811], [2.763, 0.635, 24.399], [2.777, 9.335, 20.263], [1.593, 7.621, 20.843], [4.06, 5.884, 24.025], [2.127, 2.894, 18.531], [6.643, 4.136, 22.922], [4.743, 2.671, 19.756], [10.455, 7.637, 24.452], [5.21, 4.135, 24.45], [2.766, 7.638, 24.4], [4.642, 5.547, 19.699], [2.003, 4.21, 20.806], [9.303, 9.384, 24.02], [2.8, 5.888, 22.444], [0.272, 2.387, 22.631], [5.519, 9.387, 22.632], [2.242, 7.912, 16.252], [9.304, 2.386, 24.021], [5.388, 0.599, 19.268], [8.118, 9.376, 20.278], [5.206, 0.636, 24.452], [2.836, 2.386, 20.26], [8.013, 0.637, 24.385], [10.453, 0.636, 24.449], [10.41, 7.575, 18.439], [9.377, 9.544, 18.465], [8.016, 4.138, 24.398], [6.91, 7.653, 20.839], [6.636, 0.636, 22.92], [8.046, 2.394, 22.437], [5.716, 7.384, 19.172], [0.275, 5.888, 22.636], [10.457, 4.134, 24.451], [1.489, 0.663, 20.427], [1.389, 0.636, 22.927], [9.304, 5.884, 24.023], [9.18, 3.787, 16.748], [9.97, 2.116, 18.751], [6.638, 7.636, 22.919], [4.068, 7.835, 20.252], [2.793, 6.046, 20.322], [1.015, 5.197, 16.169], [6.564, 4.072, 17.02], [2.798, 2.382, 22.445], [8.521, 5.696, 20.36], [5.52, 2.387, 22.631], [8.512, 2.335, 20.388], [7.487, 2.522, 18.586], [1.207, 0.614, 17.28], [0.44, 3.934, 18.165], [5.156, 3.255, 14.95], [0.2, 0.387, 18.864], [1.38, 9.051, 18.714], [8.932, 7.803, 12.934], [8.301, 0.329, 14.598], [4.163, 4.934, 17.177], [7.016, 5.925, 15.206], [9.192, 5.539, 15.628], [5.194, 1.547, 17.517], [7.133, 5.874, 18.906], [9.768, 0.328, 15.443], [5.084, 6.208, 11.398], [9.497, 5.69, 13.503], [9.332, 7.653, 20.132], [8.164, 8.737, 14.5], [2.609, 6.084, 16.511], [7.134, 8.043, 16.142], [3.846, 9.835, 18.434], [6.66, 10.168, 15.647], [5.34, 4.964, 15.611], [9.194, 7.309, 16.762], [7.511, 1.904, 15.867]]}, "run_times": ["melt and quench of 2 cells with the learned potential PET-MAD, 64 runs (168 atoms): 4,223 to 6,777 s each on 4 vCPUs (AMD EPYC).", "r²SCAN relaxation, 127 runs (168 atoms): 143 to 1,041 s each on 16 vCPUs (AMD EPYC, Intel Xeon).", "HSE06 single point, 4 runs (168 atoms): 606 to 761 s each on 16 vCPUs (AMD EPYC, Intel Xeon)."]}